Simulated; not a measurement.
{"formula": "Na2Pt3O8", "space_group": "C2/m", "property": "magnetic ordering temperature, exchange couplings and magnons", "method": {"name": "r²SCAN linear response, with a classical Monte Carlo", "program": "The DFT code and UppASD 6.0.2", "known_error": "Our tests had too few crystals with such spins to give its error."}, "notes": ["These values belong to the calculated collinear order, which may well not be the real one, and another order would have others.", "The spins are turned slightly, with all the electrons free to relax, and the energy is mapped on E = −Σ J e·e over pairs of unit vectors, so a positive J favours parallel spins.", "The response is on a k-mesh of 189 points, with 142 empty bands and a smearing of 0.05 eV.", "The Curie–Weiss temperature is much rougher than an ordering temperature, and can have the wrong sign where couplings compete.", "An element's sites are numbered as they come in the structure.", "The values leave out spin–orbit coupling.", "The remaining notes are on the crystal's structure and ground state.", "The ground state's two gaps alone don't show whether spin–orbit coupling has inverted the bands.", "r²SCAN can choose the wrong magnetic order, or give one to a crystal that really has none."], "caution": "Some of these results are doubtful; see the notes after them.", "values": {"curie_temperature_K": null}, "structure": {"cell": {"a": 11.172, "b": 6.182, "c": 5.235, "beta": 109.51}, "sites": [["Na", "4i", 0.2791, 0, 0.849], ["Pt", "2a", 0, 0, 0], ["Pt", "4h", 0, 0.2563, 0.5], ["O", "4i", 0.0957, 0, 0.4058], ["O", "4i", 0.4, 0, 0.5568], ["O", "8j", 0.0991, 0.2239, 0.8891]], "relaxed_in": "r²SCAN", "starting_structure": "a calculated one from the Alexandria database"}, "ground_state": {"method": "r²SCAN", "program": "dft", "energy_above_hull_meV_per_atom": 14, "magnetic_order": "ferromagnetic", "kind_of_order_is_decided_in_this_method": false}, "notes_on_the_results": {"notes": ["None of the figures below is given as a value, since its spins lie on molecules or small clusters, whose atoms turn together, and the model takes each atom for a spin of its own.", "In this calculation it is an insulator, with a gap of 0.17 eV. That is judged on a k-mesh, between whose points so narrow a gap may close. Its spins are Pt1 0.29, Pt2 0.31, O2 0.17 and O3 0.19 μB, with what they induce around them.", "The chief couplings in meV, each with the first atom's number of such neighbours: Pt2–O2 +12.6 (2 at 1.96 Å); Pt1–O3 +18.2 (4 at 1.98 Å); Pt2–O3 +16.5 (2 at 1.98 Å); O2–O2 −4.1 (1 at 2.50 Å); O3–O3 +0.41 (1 at 2.77 Å), −0.06 (1 at 2.82 Å), +1.6 (1 at 4.43 Å), 0.0 (2 at 4.43 Å); O2–O3 +6.7 (2 at 2.89 Å), +0.4 (2 at 2.89 Å); Pt2–Pt2 +14.0 (1 at 3.01 Å); Pt1–Pt2 +4.4 (4 at 3.06 Å). They are chosen by strength, number and nearness, and the strongest left out is O3–O3 +4.9 (1 at 3.95 Å).", "All of one atom's couplings add up to: Pt1 +77.5, Pt2 +93.9, O2 +40.4, O3 +51.3 meV. The model fades them out between 7 and 14 Å, and each sum is of the faded ones, though the chief couplings are given whole.", "This order isn't quite stable in the model, but cooling it in UppASD finds nothing that is lower by a thousandth of its energy.", "In a classical Monte Carlo (UppASD) it orders at 103 K, against 256 K in mean field. In one direction its order has next to no stiffness, since its layers or chains are hardly coupled or since couplings cancel, and a lone layer or chain of such spins never quite orders. So the Monte Carlo's figure is only an estimate: the temperature at which the order spreads across the finite sample that was simulated, or across one of its layers. Whether and where the real crystal orders would depend on its anisotropy and on quantum fluctuations, which are left out. The Curie–Weiss temperature is +254 K for these classical spins.", "Since this order isn't stable in the model, it has no magnons.", "With the same couplings, quantum spins that all had one S would have mean-field and Curie–Weiss temperatures (S + 1)/S times as large as these classical ones. But the model's moments differ in size, and if the real spins do too, no such factor holds.", "The remaining notes are on the crystal's structure and ground state.", "The magnetic order is undecided, since the lowest states are too close to rank with confidence.", "In r²SCAN, a gap as narrow as this crystal's is often half the real one, or less."]}, "run_times": {"this_property": ["r²SCAN single point (13 atoms, 100 k-points, spin-polarised, light settings): 14 s on 4 vCPUs (Intel Xeon).", "r²SCAN single point with exchange couplings (13 atoms, 189 k-points, spin-polarised): 23 min on 16 vCPUs (Intel Xeon).", "UppASD, classical Heisenberg Monte Carlo temperature scan with the model's ground state (9 spins and 2,746 couplings per cell, supercells of some thousands of spins): 63 s on 16 vCPUs (Intel Xeon).", "Together these used 6.5 vCPU-hours."]}}